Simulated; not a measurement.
{"formula": "Zr2Pt4Al3", "space_group": "Cmce", "property": "optical response and colour of a metal", "method": {"name": "r²SCAN", "program": "dft", "known_error": "In our tests on 21 metals, its reflectance near 633 nm missed the measured one by 4 percentage points in the median, but by 19 to 28 in copper, TiN and AuAl₂, and in an earlier test by 38 in VN."}, "notes": ["The spectrum is that of independent particles, without local fields or spin–orbit coupling. The free electrons' damping isn't calculated, but taken as 0.1 eV. The transitions between bands are smeared by 0.1 eV, and their lifetimes, which would smooth peaks and dips, are left out.", "A reflectance is a flat surface's at normal incidence, and the colour is that of its mirror reflection in daylight. They and ε are means over polarisations. The film is free-standing and has that mean ε, and the sunlight is AM1.5G. The sphere is far smaller than the wavelength, and a value for a range is a mean over photon energy.", "The lowest plasmon is taken as the first energy at which ε₁ rises through zero with an ε₂ under 2, or under 5 if that zero is sharp. The strongest peak of energy loss can lie far higher. Over 8 eV ε₁ often grazes zero, so the plasmon can be many eV wide, and another zero could have counted. Its energy hasn't been tested against measurement."], "values": {"unscreened_plasma_energy_of_free_electrons_eV": 2.5, "least_unscreened_plasma_energy_over_polarisations_eV": 2.43, "polarisation_of_plasmon_and_onset": "none, as they are those of the mean ε", "lowest_plasmon_eV": 18.4, "interband_onset_eV": null, "reflectance_percent": {"450 nm": 46, "550 nm": 47, "633 nm": 56, "650 nm": 56}, "permittivity_at_633_nm": {"ε1": -0.55, "ε2": 20}, "interband_ε2": {"0.5 eV": 53, "0.75 eV": 40, "1 eV": 35, "1.25 eV": 31, "1.5 eV": 27, "2 eV": 18, "3 eV": 12, "5 eV": 10}, "plasmonic_quality_−ε1/ε2_at_633_nm": 0.03, "colour_CIELAB": {"L*": 75, "a*": 5, "b*": 3, "C*": 6}, "sunlight_absorbed_by_an_opaque_piece_percent": 46, "daylight_through_a_10_nm_film_percent": 28, "width_of_hyperbolic_range_eV": 0.0, "absorption_of_a_small_sphere_in_water_um2_per_um3": {"400 to 700 nm": 15, "700 to 1350 nm": 4.5}, "mean_interband_ε2_from_800_to_2500_nm": 36}, "structure": {"cell": {"a": 5.412, "b": 14.763, "c": 7.481}, "sites": [["Zr", "8f", 0, 0.1024, 0.4071], ["Pt", "8e", 0.25, 0.4414, 0.25], ["Pt", "8f", 0, 0.1806, 0.0263], ["Al", "4a", 0, 0, 0], ["Al", "8e", 0.25, 0.2688, 0.25]], "relaxed_in": "r²SCAN", "starting_structure": "a calculated one from the Alexandria database"}, "ground_state": {"method": "r²SCAN", "program": "dft", "energy_above_hull_meV_per_atom": 57, "magnetic_order": "none"}, "notes_on_the_results": {"notes": ["The free electrons' plasma energy is 2.50 eV (2.5 along a, 2.4 along b and 2.6 along c). The mean ε₁ first rises through zero at 0.54 eV, but with an ε₂ of 54 that is too damped to count as a plasmon. The lowest zero that is sharp, or has little loss, is the plasmon at 18.40 eV.", "The mean ε₂ of the transitions between bands is already over 1 at 0.3 eV, the lowest energy that is looked at, so no onset is given. A clear window, in which it stays under 1 just above the plasmon, is looked for only where the plasmon lies under 5 eV.", "At 633 nm, by axis, ε is 7.3 + 24i along a, −5.3 + 18i along b and −3.7 + 17i along c. Depending on the polarisation, it reflects 53% along a, 59% along b and 55% along c, a contrast of 6 points.", "The absorption of a small sphere of it in water has no strong, clear peak between 0.5 and 5 eV, but rises to 49 μm² per μm³ by 5 eV. The sphere's plasmon needs ε₁ near −3.5 and a small ε₂.", "From 1.33 eV to 2.26 eV, ε₁ is negative for one polarisation and positive for another, and that is the widest of several such stretches. But to count as hyperbolic it has to be larger in size than ε₂ in both, and no such range is 0.05 eV wide. Within that stretch it comes nearest at 1.96 eV, where ε is 7.3 + 24i along a, −5.3 + 18i along b and −3.7 + 17i along c."]}, "run_times": {"this_property": ["r²SCAN single point with independent-particle optics (18 atoms, 192 k-points, 96-point k-mesh for the optics, 255 bands, k·p interpolation between the k-points): 58 s on 16 vCPUs (AMD EPYC)."]}}